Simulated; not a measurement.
{"formula": "Sr2TiO4", "space_group": "I4/mmm", "property": "barrier to an ion's migration", "of": {"ion": "O", "charge": -2, "mechanism": "vacancy", "path": "the easiest"}, "method": {"name": "r²SCAN in a supercell, on paths from nudged elastic bands in the learned potential PET-MAD", "program": "The DFT code, with UPET 0.3.1 and ASE 3.30 for the paths", "known_error": "For doubly charged ions in crystals without moments we have compared only four barriers with measurements, which plain r²SCAN missed by 0.1 to 0.3 eV, three of them too low."}, "notes": ["The barrier is the least energy, above the lowest form of one isolated vacancy, at which the hops that were found join into an endless path. The energy to make the vacancy, its binding to other defects, and zero-point motion are left out.", "The supercell has 63 atoms and repeats every 10.4 Å, with the crystal's lattice held. The vacancy is made by removing O²⁻, against a uniform background charge, so no polaron goes with it.", "The potential's own values come from structures that the learned potential PET-MAD relaxed and DFT didn't. The potential was trained on r²SCAN, and has no notion of charge.", "Within one search, any second potential only recalculates the energies, with no atom moved, and its figures aren't given here.", "An element's sites are numbered in the order in which the structure lists them.", "Fixed settings of the search for hops, unless a run says otherwise: BFGS relaxes the defect's forms to 0.015 eV/Å or for 150 steps, whichever comes first. A band starts with 5 to 9 images between its ends, and has springs of 1 eV/Å² and the improved tangent. FIRE moves it to 0.3 eV/Å or for 25 steps, and then, with its top image climbing and looser limits for the others, to 0.04 eV/Å or for 80 steps. A band that passes a resting place is split there. A top image that hasn't settled is then moved on its own, by BFGS. A hop is given up if its ends relax to other places, if over 0.12 eV/Å is left on its top image, or if an atom jumps over 2.2 Å between images. In a larger cell BFGS relaxes each form and saddle to 0.01 eV/Å or for 110 steps, with a saddle kept from moving along its band. Any band still running 120 minutes into the search is stopped, and so is any relaxation at 180 minutes.", "Fixed settings of DFT's correction of a hop: it takes up to 10 quasi-Newton steps, which start from the potential's force constants and move no atom over 0.2 Å. They end once the next is predicted to change the energy by under 0.02 eV, or 0.06 after the last that is allowed, and that change is added. A saddle whose first forces reach 0.15 eV/Å (rms) is also tested by a step off it, if any step is left.", "The remaining notes are on the crystal's structure and ground state.", "The gap in r²SCAN is typically 20 to 30% too narrow, by our tests."], "caution": "Some of these results are doubtful; see the notes after them.", "structure": {"cell": {"a": 3.889, "c": 12.584}, "sites": [["Sr", "4e", 0, 0, 0.3547], ["Ti", "2a", 0, 0, 0], ["O", "4c", 0, 0.5, 0], ["O", "4e", 0, 0, 0.1579]], "relaxed_in": "r²SCAN", "starting_structure": "a measured one from the Crystallography Open Database"}, "values": {"barrier_eV": 0.62, "path_crosses_the_crystal": "in the ab plane", "hops_calculated_in_DFT": [{"between": "O2 and O1", "length_Å": 2.78, "direction": "in the ac plane", "saddle_above_the_lowest_form_eV": 0.62}], "energy_above_the_lowest_form_eV": {"O2": 0.0, "O1": 0.07}, "neighbours_of_the_moving_ion": {"at_the_limiting_saddle": "1 Ti at 1.81 Å and 2 Sr at 2.36 Å", "nearest_other_atom_there": "O at 2.62 Å", "nearest_Ti_there_had_they_not_moved": "1.72 Å", "nearest_Ti_when_it_is_on_its_lattice_site": "2 at 1.94 Å"}, "by_the_learned_potential_alone": {"barrier_without_size_correction_eV": null, "energies_along_the_limiting_hop_without_size_correction_eV": [0.0, 0.18, 0.63, 0.82, 0.57, 0.23, 0.11], "limiting_hop_bows_by_Å": 0.3}}, "ground_state": {"method": "r²SCAN", "program": "dft", "energy_above_hull_meV_per_atom": 0, "magnetic_order": "none"}, "notes_on_the_results": {"notes": ["As the potential relaxes it in this supercell, without DFT, the vacancy is lowest at O2. It is 0.11 eV higher at O1.", "The barrier isn't corrected for the strain between the defect and its periodic copies, which is often worth 0.1 eV. The potential's correction, from a cell of 252 atoms (16.5 Å), wasn't applied, since its energies, on structures that it relaxed and DFT didn't, shift there against each other by up to 0.24 eV, which is more than strain would explain, so the cell's size may matter more than usual. By a sum over point charges, the charge's interaction with its copies makes the barrier too high by about 0.5 eV divided by the static permittivity, which wasn't calculated.", "On the potential's vacancy and saddle, r²SCAN found forces of 0.24 eV/Å (rms). Relaxing them in r²SCAN moved atoms by up to 0.08 Å. That took 1 step for the vacancy and 1 step for the saddle.", "Joining hops into one network in all three directions takes 1.57 eV, by a calculation that rests partly on structures which only the potential relaxed.", "The potential's own barrier has no value, since the top of a hop that may decide the barrier changes from 0.82 to 0.59 eV between supercells of 63 and 252 atoms. Taken as they stand, its energies give 0.82 eV in this supercell.", "The search follows a limited number of forms and hops, and can miss a lower path. Of 8 candidate hops, 4 were followed to a saddle.", "The remaining notes are on the crystal's structure and ground state.", "Learned potentials relaxed some other structures of this formula and put them higher, and DFT didn't calculate them, so one may still be lower."]}, "run_times": {"this_property": ["The learned potential PET-MAD, relaxations and nudged elastic bands for a vacancy's hops (62 atoms, at least 4 paths, minima and saddles relaxed again with 251 atoms): 3.0 min on 16 vCPUs (Intel Xeon).", "The learned potential PET-MAD, finite-difference Hessian to precondition DFT's steps, 3 runs (62 atoms): 57 to 64 s each on 4 vCPUs (AMD EPYC), summing to 3.0 min.", "r²SCAN single point, 7 runs (62 atoms, 1 k-point, charged cell): 15 to 23 s each on 4 vCPUs (AMD EPYC), summing to 2.3 min.", "Together these used 69 vCPU-minutes."]}}